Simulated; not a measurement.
{"formula": "SrMg2PtSi", "space_group": "I4mm", "property": "Bader charges", "method": {"name": "r²SCAN, with Bader's analysis of the density", "program": "our DFT code", "known_error": "In our tests on over 100 crystals, our DFT code's and VASP's mean charges of an element differed by 0.01 e in the median, and by about 0.3 e at most, in perchlorates, where our DFT code's match a calculation with all the electrons."}, "notes": ["A Bader charge is not an oxidation state: in a salt it's usually smaller, and in an alloy it also counts how the atoms share the space.", "Our own script averages the atoms' charges, and gives any maximum of the density on a bond between two like atoms of a non-metal or metalloid to those atoms.", "Electrons between the atoms, as in an electride, count as an atom's unless the density has a maximum there.", "The values leave out spin–orbit coupling."], "structure": {"cell": {"a": 4.459, "c": 11.138}, "sites": [["Sr", "2a", 0, 0, 0], ["Mg", "4b", 0, 0.5, 0.2469], ["Pt", "2a", 0, 0, 0.387], ["Si", "2a", 0, 0, 0.5998]], "relaxed_in": "r²SCAN", "starting_structure": "a calculated one from the Open Quantum Materials Database"}, "values": {"mean_charges_e": {"Sr": 1.4, "Mg": 1.49, "Pt": -2.66, "Si": -1.72}, "mean_basin_volumes_Å3": {"Sr": 19.5, "Mg": 7.2, "Pt": 41.4, "Si": 35.5}}, "ground_state": {"method": "r²SCAN", "program": "our DFT code", "energy_above_hull_meV_per_atom": 68, "magnetic_order": "none"}, "run_times": {"this_property": ["Our DFT code, r²SCAN single point with Bader charges (5 atoms, 864 k-points): 17 s on 4 vCPUs (AMD EPYC)."]}}